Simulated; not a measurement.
{"formula": "Y3InSe6", "space_group": "Cmc2_1", "property": "Bader charges", "method": {"name": "r²SCAN+rVV10, with Bader's analysis of the density", "program": "our DFT code", "known_error": "In our tests on over 100 crystals, our DFT code's and VASP's mean charges of an element differed by 0.01 e in the median, and by about 0.3 e at most, in perchlorates, where our DFT code's match a calculation with all the electrons."}, "notes": ["Sites are numbered by element in the order of the structure's list, and are given only where an element's atoms differ by 0.05 e or more.", "A Bader charge is not an oxidation state: in a salt it's usually smaller, and in an alloy it also counts how the atoms share the space.", "Our own script averages the atoms' charges, and gives any maximum of the density on a bond between two like atoms of a non-metal or metalloid to those atoms.", "The remaining notes are on the crystal's structure and ground state.", "The gap in r²SCAN+rVV10 is typically 20 to 30% too narrow, by our tests."], "caution": "The crystal's structure or ground state is in some doubt; see the notes after the results.", "structure": {"cell": {"a": 11.173, "b": 13.891, "c": 6.84}, "sites": [["Y", "4a", 0, 0.0941, 0], ["Y", "8b", 0.1849, 0.4024, 0.0973], ["In", "4a", 0, 0.2962, 0.6238], ["Se", "4a", 0, 0.2788, 0.2528], ["Se", "4a", 0, 0.4662, 0.7928], ["Se", "8b", 0.1632, 0.0355, 0.2962], ["Se", "8b", 0.1743, 0.2271, 0.8297]], "relaxed_in": "r²SCAN+rVV10", "starting_structure": "a calculated one from the Alexandria database"}, "values": {"mean_charges_e": {"Y": 1.97, "In": 1.13, "Se": -1.17}, "charges_of_unlike_sites_e": {"Se1": -1.06, "Se2": -1.19, "Se3": -1.29, "Se4": -1.11}, "mean_basin_volumes_Å3": {"Y": 15.5, "In": 20.8, "Se": 33.0}}, "ground_state": {"method": "r²SCAN+rVV10", "program": "our DFT code", "energy_above_hull_meV_per_atom": 16, "magnetic_order": "none"}, "notes_on_the_results": {"notes": ["The remaining notes are on the crystal's structure and ground state.", "Another structure of this formula, one built by analogy with a form of Gd₃InSe₆, in space group Pnnm, lies 15 meV per atom below the crystal."]}, "run_times": {"this_property": ["Our DFT code, r²SCAN+rVV10 single point with Bader charges (20 atoms, 90 k-points): 31 s on 16 vCPUs (AMD EPYC)."]}}